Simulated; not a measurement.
{"molecule": "MoCl3(PMe3)2", "what": "How trichlorobis(trimethylphosphine)molybdenum ionises, takes up an electron and breaks into ions, in the gas", "formula": "C6H18Cl3MoP2", "ligands": {"PMe3": "trimethylphosphine"}, "about": "Each species is calculated as one molecule in vacuum, in its lowest form found. Molecules are chosen to fill series, and some have never been made.", "series": ["The ions of MoClₙ(PMe3)2, in the gas", "The ions of MoCl3(PMe3)ₙ, in the gas", "Ions by the loss of Cl from MoClₙ(PMe3)2, in the gas", "Ions by the loss of Cl from MoCl3(PMe3)ₙ, in the gas", "Ions by the loss of PMe3 from MoClₙ(PMe3)2, in the gas"], "method": {"program": "PySCF 2.15.1, with density fitting. Our own code converges most of its orbitals, by direct minimisation, moves the atoms, and does some of its sums in a faster order.", "structures": "Relaxed in ωB97X-D3(BJ) and def2-TZVP (def2-SVP on C and H past 12 atoms), with core potentials beyond Kr, and with diffuse s and p functions for an anion. Differences of its forces gave the harmonic vibrations. Hirshfeld's charges and spins rest on spherical, spin-restricted Hartree–Fock atoms in their ground configurations, with fractional fillings.", "search": "A neutral's shapes, conformers and spins were searched with the learned potential OrbMol-v2, and then with DFT. Each ion was relaxed in its likely spins, first in def2-SVP, from the neutral's structure, from forms that the potential proposed and, with up to 8 atoms, from stretched and bent ones. It's the lowest form that any start reached, even if its bonds changed. Other isomers weren't searched for, and may lie lower.", "energies": "Differences of single points on those structures, with all electrons and scalar relativity (X2C), in x2c-TZVPPall with diffuse s, p and d functions (on H, x2c-TZVPall with a diffuse s). Each electronic state is the lowest found in ωB97X-D3(BJ), and the other methods start from it. Open shells are unrestricted, and so is a singlet where that was found to lower it. The main method is ωB97M-V, whose VV10 term is added after convergence, and B2GP-PLYP is a double hybrid. Each species has the spin that is lowest in ωB97M-V, unless all three other functionals put another lower. PBE0, and r²SCAN more so, tend to spread a hole or an extra electron too widely, which makes such ions too stable. An anion counts only if it holds its electron, in ωB97M-V and at its own structure, since the energy of one that doesn't depends on the basis.", "shared_terms": "Every method's value includes the same spin–orbit shift, from two-component X2C with Boettger's screening, in a split-valence basis, with 30% exact and 70% non-collinear Slater exchange, whose spin part is scaled where a transition metal's spin would otherwise change. In tests that scaling itself lowered a state by up to 0.14 eV (2% of an ionisation energy), and which states had it isn't recorded. The shift can also miss much of a degenerate level's lowering, which matters most in small radicals of heavy metals. Adiabatic values and thresholds are for 0 K, with the same unscaled zero-point energies. Vertical ones have none. An affinity is positive where the anion lies below the neutral.", "neutrals_whose_search_was_refined_in_PBE0-D3(BJ)_in_dft": ["MoCl3(PMe3)2", "MoCl2(PMe3)2", "PMe3"]}, "checks_against_measurements": ["On 24 measured vertical ionisation energies of transition metals' compounds (d⁰ and d¹⁰ halides and oxides, metallocenes and two carbonyls), ωB97M-V is off by a mean of 0.22 eV (2.3%), which passes the limit of 5% that was set beforehand, as do its trends. It had no case like this one, so this counts as unchecked.", "On 23 measured adiabatic ionisation energies of transition metals' compounds (small oxides, carbonyls, Cp compounds and three monofluorides), ωB97M-V is off by a mean of 0.22 eV (2.9%), which passes the limit of 5% that was set beforehand, as do its trends. It had no case like this one, so this counts as unchecked.", "On 36 measured adiabatic electron affinities of transition metals' compounds (mostly oxides and carbonyls, with only two halides), ωB97M-V is off by a mean of 0.20 eV (9.8%), which passes the limit of 12% that was set beforehand, as do its trends. It had no case like this one, so this counts as unchecked.", "On 14 measured vertical detachment energies (two thirds of them of metal halides' closed-shell anions), ωB97M-V is off by a mean of 0.13 eV (2.7%), but that is too few to judge. It gave no value for 1 more. Its mean signed error is -2.0%, and its largest is 0.22 eV. Its differences between related molecules are 17% off, and 5 of the 5 that are clearly not zero have the right sign. The other methods' mean errors are PBE0-D3(BJ) 11.1% on 14, r²SCAN-D4 15.0% on 14, B2GP-PLYP-D3(BJ) 5.4% on 14, CCSD(T) 1.2% on 14.", "On 16 measured thresholds of dissociative ionisation (of halomethanes, three hydrides and three carbonyls), ωB97M-V is off by a mean of 0.25 eV (2.1%), which passes the limit of 3% that was set beforehand, as do its trends. It had no case like this one, so this counts as unchecked.", "Vertical affinities and the other thresholds have no check of their own."], "check_of_the_search": "120 of these molecules, of up to 25 atoms, were drawn at random and calculated again from other starts, with twice the search. Of 63 main-group ones, 59 kept their ionisation energies and adiabatic affinity within 0.05 eV (about 0.5% of an ionisation energy), and in 1 a value changed by over 0.2 eV or only one search found the ion. Of 57 with a transition metal, 54 kept their ionisation energies and adiabatic affinity within 0.05 eV (about 0.5% of an ionisation energy), and in none a value changed by over 0.2 eV or only one search found the ion.", "check_in_a_second_code": "Psi4 1.11 repeated ωB97M-V's single points for 56 small molecules drawn at random, from its own first guess and with no search for the electronic state. Of 99 adiabatic ionisation energies and affinities, 88 agree within 0.02 eV (about 0.2% of an ionisation energy, or 1% of an affinity), and 9 differ by over 0.1 eV. In 8 of those Psi4's total energies are the higher, as they would be if it stopped in a higher state. The median difference is 0.3 meV. ", "doubts": ["Some of these results are doubtful; see the notes after them."], "ionisation": {"vertical_ionisation_energy": {"eV": {"ωB97M-V": 6.94, "PBE0-D3(BJ)": 6.74, "r²SCAN-D4": 6.54, "B2GP-PLYP-D3(BJ)": 6.68}, "agreement": "They agree on its sign, and span 0.40 eV (6% of ωB97M-V's).", "of_which_eV": {"spin–orbit": -0.01}}, "adiabatic_ionisation_energy": {"eV": {"ωB97M-V": 6.1, "PBE0-D3(BJ)": 5.92, "r²SCAN-D4": 5.83, "B2GP-PLYP-D3(BJ)": 5.84}, "agreement": "They agree on its sign, and span 0.27 eV (4% of ωB97M-V's).", "of_which_eV": {"zero-point": 0.01, "spin–orbit": 0.0}}, "the_ion's_relaxation_from_the_neutral's_structure_in_ωB97M-V_eV": -0.86, "the_orbital_that_is_emptied_in_ωB97M-V": {"percent_on": {"Mo 4d": 69, "Cl 3p": 28}, "rms_radius_Å": 1.7, "without_that_electron_it_is_a": "triplet"}}, "attachment": {"vertical_electron_affinity": {"eV": {"ωB97M-V": 1.33, "PBE0-D3(BJ)": 1.19, "r²SCAN-D4": 1.16, "B2GP-PLYP-D3(BJ)": 1.3}, "agreement": "They agree on its sign, and span 0.17 eV (13% of ωB97M-V's).", "of_which_eV": {"spin–orbit": 0.0}}, "adiabatic_electron_affinity": {"eV": {"ωB97M-V": 1.76, "PBE0-D3(BJ)": 1.63, "r²SCAN-D4": 1.68, "B2GP-PLYP-D3(BJ)": 1.79}, "agreement": "They agree on its sign, and span 0.16 eV (9% of ωB97M-V's).", "of_which_eV": {"zero-point": 0.02, "spin–orbit": 0.0}}, "anion's_vertical_detachment_energy": {"eV": {"ωB97M-V": 2.14, "PBE0-D3(BJ)": 2.01, "r²SCAN-D4": 1.98, "B2GP-PLYP-D3(BJ)": 2.16}, "agreement": "They agree on its sign, and span 0.18 eV (8% of ωB97M-V's).", "of_which_eV": {"spin–orbit": 0.0}}, "the_ion's_relaxation_from_the_neutral's_structure_in_ωB97M-V_eV": -0.41, "the_extra_electron's_orbital_in_the_relaxed_anion_in_ωB97M-V": {"percent_on": {"Mo 4d": 72, "C 2p": 7, "Cl 3p": 6, "P 3p": 5, "beyond the free atoms' filled and partly filled shells": 5}, "rms_radius_Å": 1.8, "without_that_electron_it_is_a": "quartet"}}, "breaking": {"a_threshold_is": "The least energy that an electron has to bring, for two parts at rest in their lowest forms. An ion can appear later than that, since no barrier or rate of breaking is calculated, and attachment happens only at the molecule's resonances, which aren't calculated either. A negative threshold means that the step gives out energy. To break a bond into neutrals or an ion pair, an electron usually has to excite the molecule first, which can take several eV more than the energy given. Only the breaks that are listed were calculated, and another, such as one within a ligand or the loss of H2 or HX, may need less.", "breaks": [{"parts": [{"species": "MoCl2(PMe3)2", "name": "dichlorobis(trimethylphosphine)molybdenum", "spins": {"MoCl2(PMe3)2": "quintet", "MoCl2(PMe3)2⁺": "quartet", "MoCl2(PMe3)2⁻": "doublet"}, "in_ωB97M-V_eV": {"adiabatic ionisation energy": 6.02, "adiabatic electron affinity": 0.58}}, {"species": "Cl", "name": "chlorine atom", "spins": {"Cl": "doublet", "Cl⁺": "triplet", "Cl⁻": "singlet"}, "in_ωB97M-V_eV": {"adiabatic ionisation energy": 12.99, "adiabatic electron affinity": 3.59}}], "thresholds": [{"bond dissociation energy at 0 K": "MoCl3(PMe3)2 → MoCl2(PMe3)2 + Cl", "eV": {"ωB97M-V": 3.6, "PBE0-D3(BJ)": 3.65, "r²SCAN-D4": 3.77, "B2GP-PLYP-D3(BJ)": 3.7}, "agreement": "They agree on its sign, and span 0.17 eV (5% of ωB97M-V's).", "of_which_eV": {"zero-point": -0.06, "spin–orbit": -0.04}}, {"dissociative ionisation": "e⁻ + MoCl3(PMe3)2 → MoCl2(PMe3)2⁺ + Cl + 2 e⁻", "eV": {"ωB97M-V": 9.62, "PBE0-D3(BJ)": 9.47, "r²SCAN-D4": 9.49, "B2GP-PLYP-D3(BJ)": 9.54}, "agreement": "They agree on its sign, and span 0.15 eV (2% of ωB97M-V's).", "of_which_eV": {"zero-point": -0.03, "spin–orbit": -0.04}, "dissociation_energy_of_MoCl3(PMe3)2⁺_into_these_in_ωB97M-V_eV": 3.52}, {"dissociative ionisation": "e⁻ + MoCl3(PMe3)2 → MoCl2(PMe3)2 + Cl⁺ + 2 e⁻", "eV": {"ωB97M-V": 16.58, "PBE0-D3(BJ)": 16.62, "r²SCAN-D4": 16.8, "B2GP-PLYP-D3(BJ)": 16.59}, "agreement": "They agree on its sign, and span 0.22 eV (1% of ωB97M-V's).", "of_which_eV": {"zero-point": -0.06, "spin–orbit": -0.01}, "dissociation_energy_of_MoCl3(PMe3)2⁺_into_these_in_ωB97M-V_eV": 10.48}, {"dissociative attachment": "e⁻ + MoCl3(PMe3)2 → MoCl2(PMe3)2⁻ + Cl", "eV": {"ωB97M-V": 3.01, "PBE0-D3(BJ)": 3.07, "r²SCAN-D4": 3.02, "B2GP-PLYP-D3(BJ)": 2.76}, "agreement": "They agree on its sign, and span 0.31 eV (10% of ωB97M-V's).", "of_which_eV": {"zero-point": -0.1, "spin–orbit": -0.04}, "dissociation_energy_of_MoCl3(PMe3)2⁻_into_these_in_ωB97M-V_eV": 4.77}, {"dissociative attachment": "e⁻ + MoCl3(PMe3)2 → MoCl2(PMe3)2 + Cl⁻", "eV": {"ωB97M-V": 0.01, "PBE0-D3(BJ)": 0.13, "r²SCAN-D4": 0.2, "B2GP-PLYP-D3(BJ)": 0.2}, "agreement": "They leave its sign open, as one is within 0.05 eV of zero, and span 0.19 eV.", "of_which_eV": {"zero-point": -0.06, "spin–orbit": 0.0}, "dissociation_energy_of_MoCl3(PMe3)2⁻_into_these_in_ωB97M-V_eV": 1.77}, {"ion pair": "e⁻ + MoCl3(PMe3)2 → MoCl2(PMe3)2⁺ + Cl⁻ + e⁻", "eV": {"ωB97M-V": 6.03, "PBE0-D3(BJ)": 5.96, "r²SCAN-D4": 5.92, "B2GP-PLYP-D3(BJ)": 6.03}, "agreement": "They agree on its sign, and span 0.11 eV (2% of ωB97M-V's).", "of_which_eV": {"zero-point": -0.03, "spin–orbit": 0.0}}]}, {"parts": [{"species": "MoCl3(PMe3)", "name": "trichloro(trimethylphosphine)molybdenum", "spins": {"MoCl3(PMe3)": "quartet", "MoCl3(PMe3)⁺": "triplet", "MoCl3(PMe3)⁻": "quintet"}, "in_ωB97M-V_eV": {"adiabatic ionisation energy": 6.66, "adiabatic electron affinity": 2.25}}, {"species": "PMe3", "name": "trimethylphosphine", "spins": {"PMe3": "singlet", "PMe3⁺": "doublet"}, "in_ωB97M-V_eV": {"adiabatic ionisation energy": 7.79}, "notes": ["No form of PMe3⁻ was found that holds its electron and lies less than 1 eV above PMe3, in ωB97X-D3(BJ) and without zero-point energy."]}], "thresholds": [{"bond dissociation energy at 0 K": "MoCl3(PMe3)2 → MoCl3(PMe3) + PMe3", "eV": {"ωB97M-V": 1.49, "PBE0-D3(BJ)": 1.6, "r²SCAN-D4": 1.47, "B2GP-PLYP-D3(BJ)": 1.65}, "agreement": "They agree on its sign, and span 0.18 eV (12% of ωB97M-V's).", "of_which_eV": {"zero-point": -0.07, "spin–orbit": 0.0}}, {"dissociative ionisation": "e⁻ + MoCl3(PMe3)2 → MoCl3(PMe3)⁺ + PMe3 + 2 e⁻", "eV": {"ωB97M-V": 8.15, "PBE0-D3(BJ)": 8.09, "r²SCAN-D4": 7.83, "B2GP-PLYP-D3(BJ)": 8.06}, "agreement": "They agree on its sign, and span 0.32 eV (4% of ωB97M-V's).", "of_which_eV": {"zero-point": -0.04, "spin–orbit": 0.0}, "dissociation_energy_of_MoCl3(PMe3)2⁺_into_these_in_ωB97M-V_eV": 2.05}, {"dissociative ionisation": "e⁻ + MoCl3(PMe3)2 → MoCl3(PMe3) + PMe3⁺ + 2 e⁻", "eV": {"ωB97M-V": 9.28, "PBE0-D3(BJ)": 9.17, "r²SCAN-D4": 8.99, "B2GP-PLYP-D3(BJ)": 9.33}, "agreement": "They agree on its sign, and span 0.34 eV (4% of ωB97M-V's).", "of_which_eV": {"zero-point": -0.08, "spin–orbit": 0.0}, "dissociation_energy_of_MoCl3(PMe3)2⁺_into_these_in_ωB97M-V_eV": 3.18}, {"dissociative attachment": "e⁻ + MoCl3(PMe3)2 → MoCl3(PMe3)⁻ + PMe3", "eV": {"ωB97M-V": -0.76, "PBE0-D3(BJ)": -0.51, "r²SCAN-D4": -0.55, "B2GP-PLYP-D3(BJ)": -0.44}, "agreement": "They agree on its sign, and span 0.32 eV (42% of ωB97M-V's).", "of_which_eV": {"zero-point": -0.09, "spin–orbit": 0.0}, "dissociation_energy_of_MoCl3(PMe3)2⁻_into_these_in_ωB97M-V_eV": 1.0}, {"ion pair": "e⁻ + MoCl3(PMe3)2 → MoCl3(PMe3)⁻ + PMe3⁺ + e⁻", "eV": {"ωB97M-V": 7.03, "PBE0-D3(BJ)": 7.07, "r²SCAN-D4": 6.96, "B2GP-PLYP-D3(BJ)": 7.24}, "agreement": "They agree on its sign, and span 0.28 eV (4% of ωB97M-V's).", "of_which_eV": {"zero-point": -0.11, "spin–orbit": 0.0}}]}], "notes": ["In ωB97M-V the lowest dissociative ionisation here is e⁻ + MoCl3(PMe3)2 → MoCl3(PMe3)⁺ + PMe3 + 2 e⁻, at 8.15 eV. It's the lowest in the other methods too.", "In ωB97M-V the lowest dissociative attachment here is e⁻ + MoCl3(PMe3)2 → MoCl3(PMe3)⁻ + PMe3, at -0.76 eV. It's the lowest in the other methods too."]}, "structures": [{"species": "MoCl3(PMe3)2", "spin": "quartet", "⟨S²⟩_in_ωB97M-V": 3.77, "spins_relaxed": ["doublet", "quartet"], "electronic_energies_of_other_low_spins_over_this_one_eV": {"doublet": {"ωB97M-V": 0.27, "PBE0-D3(BJ)": 0.29, "r²SCAN-D4": 0.26, "B2GP-PLYP-D3(BJ)": 0.26}}, "in_ωB97X-D3(BJ)": {"parts": [{"part": "Mo", "count": 1, "Hirshfeld_charge_e": 0.36, "Hirshfeld_spin": 2.35}, {"part": "Cl", "count": 2, "distances_Å": {"Mo–Cl": 2.374}, "Hirshfeld_charge_e": -0.32, "Hirshfeld_spin": 0.14}, {"part": "Cl", "count": 1, "distances_Å": {"Mo–Cl": 2.359}, "Hirshfeld_charge_e": -0.32, "Hirshfeld_spin": 0.14}, {"part": "PMe3", "count": 1, "distances_Å": {"Mo–P": 2.391}, "Hirshfeld_charge_e": 0.34, "Hirshfeld_spin": 0.12}, {"part": "PMe3", "count": 1, "distances_Å": {"Mo–P": 2.511}, "Hirshfeld_charge_e": 0.25, "Hirshfeld_spin": 0.09}], "angles_degrees": {"Cl–Mo–Cl": [94, 95, 163], "Cl–Mo–P": [85, 87, 96, 98, 173], "P–Mo–P": [100]}, "zero_point_energy_eV": 6.405, "atoms_Å": "Mo 0.000 0.000 0.000; Cl -0.359 1.029 -2.109; Cl 0.317 -0.380 2.323; Cl -1.893 -1.398 -0.168; C 1.055 -3.315 0.335; P 1.279 -1.879 -0.739; C 3.078 -1.660 -0.835; C 0.784 -2.408 -2.395; H -0.018 -3.542 0.381; H 1.616 -4.181 -0.049; H 1.393 -3.056 1.347; H 3.465 -1.421 0.165; H 3.561 -2.580 -1.198; H 3.314 -0.835 -1.521; H 1.336 -3.309 -2.701; H -0.296 -2.607 -2.377; H 0.967 -1.587 -3.102; C 0.974 3.202 0.861; P 1.822 1.709 0.261; C 2.716 2.290 -1.209; C 3.135 1.446 1.486; H 0.211 3.497 0.125; H 0.478 2.969 1.815; H 1.678 4.034 1.009; H 1.986 2.552 -1.986; H 3.342 3.162 -0.964; H 3.359 1.487 -1.596; H 3.723 2.365 1.630; H 2.678 1.135 2.435; H 3.807 0.645 1.146"}}, {"species": "MoCl3(PMe3)2⁺", "spin": "triplet", "⟨S²⟩_in_ωB97M-V": 2.01, "spins_relaxed": ["singlet", "triplet", "quintet"], "electronic_energies_of_other_low_spins_over_this_one_eV": {"singlet": {"ωB97M-V": 0.36, "PBE0-D3(BJ)": 0.35, "r²SCAN-D4": 0.36, "B2GP-PLYP-D3(BJ)": 0.36, "note": "This is a mixture of spins (⟨S²⟩ is 1.00 in ωB97M-V), so the pure singlet's gap may differ much. It's probably about twice as large."}}, "starts_relaxed": {"by the learned potential": 56, "by DFT": 6}, "in_ωB97X-D3(BJ)": {"parts": [{"part": "Mo", "count": 1, "Hirshfeld_charge_e": 0.51, "Hirshfeld_spin": 1.6}, {"part": "Cl", "count": 3, "distances_Å": {"Mo–Cl": 2.232}, "Hirshfeld_charge_e": -0.11, "Hirshfeld_spin": 0.1}, {"part": "PMe3", "count": 2, "distances_Å": {"Mo–P": 2.526}, "Hirshfeld_charge_e": 0.41, "Hirshfeld_spin": 0.05}], "angles_degrees": {"Cl–Mo–Cl": [120], "Cl–Mo–P": [90], "P–Mo–P": [180]}, "zero_point_energy_eV": 6.417, "atoms_Å": "Mo 0.000 0.000 0.000; Cl 1.328 -0.860 1.575; Cl -0.782 2.080 0.208; Cl -0.549 -1.218 -1.788; C -3.574 -0.503 0.373; P -2.025 -0.885 1.223; C -1.987 -2.682 1.416; C -2.185 -0.203 2.890; H -3.558 -0.946 -0.633; H -3.680 0.588 0.277; H -4.433 -0.902 0.932; H -2.882 -3.034 1.951; H -1.090 -2.970 1.982; H -1.948 -3.156 0.425; H -3.074 -0.611 3.392; H -1.289 -0.455 3.476; H -2.272 0.892 2.831; C 1.596 1.753 -2.747; P 2.027 0.883 -1.221; C 2.980 2.054 -0.227; C 3.178 -0.427 -1.697; H 2.501 2.125 -3.250; H 0.938 2.601 -2.511; H 1.062 1.067 -3.421; H 3.854 2.417 -0.787; H 3.320 1.560 0.695; H 2.343 2.908 0.044; H 2.666 -1.144 -2.354; H 4.047 -0.007 -2.225; H 3.522 -0.956 -0.797"}}, {"species": "MoCl3(PMe3)2⁻", "spin": "triplet", "⟨S²⟩_in_ωB97M-V": 2.01, "spins_relaxed": ["singlet", "triplet", "quintet"], "electronic_energies_of_other_low_spins_over_this_one_eV": {"singlet": {"ωB97M-V": 0.31, "PBE0-D3(BJ)": 0.31, "r²SCAN-D4": 0.33, "B2GP-PLYP-D3(BJ)": 0.32, "note": "This is a mixture of spins (⟨S²⟩ is 0.88 in ωB97M-V), so the pure singlet's gap may differ much. It's probably about twice as large."}}, "starts_relaxed": {"by the learned potential": 78, "by DFT": 7}, "in_ωB97X-D3(BJ)": {"parts": [{"part": "Mo", "count": 1, "Hirshfeld_charge_e": 0.22, "Hirshfeld_spin": 1.59}, {"part": "Cl", "count": 2, "distances_Å": {"Mo–Cl": 2.433}, "Hirshfeld_charge_e": -0.37, "Hirshfeld_spin": 0.12}, {"part": "Cl", "count": 1, "distances_Å": {"Mo–Cl": 2.452}, "Hirshfeld_charge_e": -0.45, "Hirshfeld_spin": 0.05}, {"part": "PMe3", "count": 1, "distances_Å": {"Mo–P": 2.308}, "Hirshfeld_charge_e": 0.02, "Hirshfeld_spin": 0.08}, {"part": "PMe3", "count": 1, "distances_Å": {"Mo–P": 2.373}, "Hirshfeld_charge_e": -0.04, "Hirshfeld_spin": 0.05}], "angles_degrees": {"Cl–Mo–Cl": [92, 171], "Cl–Mo–P": [83, 88, 90, 98, 102, 165], "P–Mo–P": [93]}, "zero_point_energy_eV": 6.381, "atoms_Å": "Mo 0.000 0.000 0.000; Cl -0.563 1.115 -2.088; Cl 0.549 -0.777 2.243; Cl -1.983 -1.436 -0.115; C 0.764 -2.424 -2.314; P 1.556 -1.235 -1.175; C 2.619 -2.321 -0.165; C 2.759 -0.453 -2.314; H 0.160 -1.845 -3.029; H 1.495 -3.052 -2.851; H 0.071 -3.044 -1.728; H 1.968 -2.946 0.462; H 3.263 -2.955 -0.796; H 3.235 -1.710 0.509; H 3.309 -1.203 -2.906; H 2.195 0.210 -2.987; H 3.477 0.155 -1.745; C 2.003 2.926 -0.785; P 1.555 1.717 0.513; C 3.207 1.269 1.174; C 1.007 2.856 1.848; H 2.472 2.403 -1.629; H 1.081 3.388 -1.163; H 2.687 3.698 -0.396; H 3.787 0.751 0.397; H 3.770 2.153 1.515; H 3.053 0.576 2.013; H 1.756 3.629 2.088; H 0.070 3.339 1.532; H 0.797 2.249 2.741"}}], "notes_on_the_results": {"doubts": ["The methods disagree on the spin of MoCl2(PMe3)2: the triplet is lower in r²SCAN-D4 and B2GP-PLYP-D3(BJ), by up to 0.11 eV. The relaxed MoCl2(PMe3)2 is taken as the quintet in every method.", "The methods disagree on the spin of MoCl2(PMe3)2⁺: the doublet is lower in B2GP-PLYP-D3(BJ), by up to 0.06 eV. The relaxed MoCl2(PMe3)2⁺ is taken as the quartet in every method.", "The quartet of MoCl2(PMe3)2⁻ lies too close to its doublet to be sure of its spin.", "The doublet of MoCl3(PMe3) lies too close to its quartet to be sure of its spin."]}, "run_times": ["ωB97X-D3(BJ) relaxations of a neutral species, with its vibrations, and its single points in four functionals and with spin–orbit coupling, and its ions at that structure, its Hartree–Fock orbitals and its dipole in small fields, in PySCF, 2 runs (29 to 30 atoms): 4,480 to 7,273 s each on 16 vCPUs (AMD EPYC).", "search over the ions' shapes, conformers and spins, with the learned potential OrbMol-v2, 4 runs (13 to 30 atoms): 29 to 431 s each on 4 vCPUs (AMD EPYC).", "ωB97X-D3(BJ) relaxations of a cation, with its vibrations, and its single points in four functionals and with spin–orbit coupling, in PySCF, 2 runs (29 to 30 atoms): 5,053 to 9,427 s each on 16 vCPUs (AMD EPYC).", "ωB97X-D3(BJ) relaxations of an anion, with its vibrations, and its single points in four functionals and with spin–orbit coupling, in PySCF, 2 runs (29 to 30 atoms): 8,688 to 11,827 s each on 16 vCPUs (AMD EPYC).", "ωB97X-D3(BJ) relaxations of a neutral species, with its vibrations, and its single points in four functionals and with spin–orbit coupling, and its ions at that structure, its Hartree–Fock orbitals and its dipole in small fields, in PySCF, 2 runs (1 to 13 atoms): 20 to 248 s each on 4 vCPUs (AMD EPYC).", "ωB97X-D3(BJ) relaxations of a cation, with its vibrations, and its single points in four functionals and with spin–orbit coupling, in PySCF, 2 runs (1 to 13 atoms): 14 to 298 s each on 4 vCPUs (AMD EPYC).", "ωB97X-D3(BJ) relaxations of an anion, with its vibrations, and its single points in four functionals and with spin–orbit coupling, in PySCF (1 atoms): 13 s on 4 vCPUs (AMD EPYC).", "search over shapes, conformers and spins, with the learned potential OrbMol-v2 (17 atoms): 67 s on 4 vCPUs (AMD EPYC).", "ωB97X-D3(BJ) relaxations of a neutral species, with its vibrations, and its single points in four functionals and with spin–orbit coupling, and its ions at that structure, its Hartree–Fock orbitals and its dipole in small fields, in PySCF (17 atoms): 4,544 s on 8 vCPUs (AMD EPYC).", "ωB97X-D3(BJ) relaxations of a cation, with its vibrations, and its single points in four functionals and with spin–orbit coupling, in PySCF (17 atoms): 2,892 s on 8 vCPUs (Intel Xeon).", "ωB97X-D3(BJ) relaxations of an anion, with its vibrations, and its single points in four functionals and with spin–orbit coupling, in PySCF (17 atoms): 4,222 s on 8 vCPUs (AMD EPYC).", "ωB97X-D3(BJ) relaxations of an anion, in PySCF (13 atoms): 48 s on 4 vCPUs (AMD EPYC)."]}